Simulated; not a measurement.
{"series": "dissociative adsorption, as the cover of the other sites changes (reaction: GeH₄(g) → GeH₃* + H*; crystal: Si; face: (001)-2×1; at the two atoms of one dimer (bare Si and bare Si))", "what_changes": "the cover of the other sites", "about": "These values are gathered from the members' own records, and the series may have further members that aren't given here. A pair of members is compared in the methods that have both. The methods disagree on it if two put it in opposite orders, each by more than any stated margin, and it's otherwise too close to tell if one is within that margin. Signs are counted likewise. A percentage is null where the mean size is within the margin. Agreement between methods doesn't show that they're right.", "quantities": [{"quantity": "the barrier from the lowest earlier minimum on the surface to the saddle, in eV", "methods_and_checks": [{"for": ["Br", "Cl", "H"], "about": "Plane-wave PAW DFT on slabs in the DFT code, with no zero-point terms. A learned potential proposed the structures, r²SCAN+rVV10 converged them, and any other method is a single point on those. This sort of step missed our check against measurements. Against 3 measured activation energies of hydrides' and HCl's sticking on Si(001) and Ge(001), with zero-point terms added and the lowest of our mechanisms for each, r²SCAN+rVV10 was off by 0.33 eV on average (98% of their mean size), and too low in each. On the same structures the error was 0.26 eV (77%) in HSE06-D3(BJ), 0.21 eV (62%) in rev-vdW-DF2, 0.19 eV (57%) in RPBE. An apparent activation energy of sticking is only a rough measure of the saddle's energy from the gas. RPBE has no dispersion term, so can put a state that dispersion binds, as it does a large adsorbed molecule, far too high. The methods' agreement is therefore also counted without it. A value “on a cluster” is a hybrid's on the slab, corrected to the named method on a cluster that is cut from it, and so isn't independent of that hybrid's."}, {"for": ["none"], "about": "Plane-wave PAW DFT on slabs in the DFT code, with no zero-point terms. A learned potential proposed the structures, r²SCAN+rVV10 converged them, and any other method is a single point on those. This sort of step missed our check against measurements. Against 3 measured activation energies of hydrides' and HCl's sticking on Si(001) and Ge(001), with zero-point terms added and the lowest of our mechanisms for each, r²SCAN+rVV10 was off by 0.33 eV on average (98% of their mean size), and too low in each. On the same structures the error was 0.26 eV (77%) in HSE06-D3(BJ), 0.21 eV (62%) in rev-vdW-DF2, 0.19 eV (57%) in RPBE. An apparent activation energy of sticking is only a rough measure of the saddle's energy from the gas. RPBE has no dispersion term, so can put a state that dispersion binds, as it does a large adsorbed molecule, far too high. The methods' agreement is therefore also counted without it."}], "members": [{"member": "Br", "r²SCAN+rVV10": 0.25, "CCSD(T) on a cluster": 0.37, "HSE06-D3(BJ)": 0.25, "rev-vdW-DF2": 0.27, "RPBE": 0.24, "ωB97M-V on a cluster": 0.37}, {"member": "Cl", "r²SCAN+rVV10": 0.28, "CCSD(T) on a cluster": 0.39, "HSE06-D3(BJ)": 0.27, "rev-vdW-DF2": 0.3, "RPBE": 0.28, "ωB97M-V on a cluster": 0.39}, {"member": "H", "r²SCAN+rVV10": 0.31, "CCSD(T) on a cluster": 0.42, "HSE06-D3(BJ)": 0.3, "rev-vdW-DF2": 0.35, "RPBE": 0.35, "ωB97M-V on a cluster": 0.41}, {"member": "none", "r²SCAN+rVV10": 0.32, "HSE06-D3(BJ)": 0.33, "rev-vdW-DF2": 0.34, "RPBE": 0.34}], "agreement": {"margin": 0.03, "all methods but CCSD(T) on a cluster and RPBE and ωB97M-V on a cluster": {"on_each_member's_sign": {"agree": 4, "disagree": 0}, "on_each_pair's_order": {"agree": 3, "disagree": 0, "too_close_to_tell": 3}}, "all methods": {"on_each_member's_sign": {"agree": 4, "disagree": 0}, "on_each_pair's_order": {"agree": 3, "disagree": 0, "too_close_to_tell": 3}}, "HSE06-D3(BJ) against r²SCAN+rVV10": {"on_each_member's_sign": {"agree": 4, "disagree": 0}, "on_each_pair's_order": {"agree": 3, "disagree": 0, "too_close_to_tell": 3}, "mean_difference": -0.0025, "mean_absolute_difference_as_percent_of_the_mean_size": 2.6, "mean_absolute_difference_in_changes_between_members_as_percent_of_their_mean_size": 29.2}, "rev-vdW-DF2 against r²SCAN+rVV10": {"on_each_member's_sign": {"agree": 4, "disagree": 0}, "on_each_pair's_order": {"agree": 3, "disagree": 0, "too_close_to_tell": 3}, "mean_difference": 0.025, "mean_absolute_difference_as_percent_of_the_mean_size": 8.6, "mean_absolute_difference_in_changes_between_members_as_percent_of_their_mean_size": 25.0}, "RPBE against r²SCAN+rVV10": {"on_each_member's_sign": {"agree": 4, "disagree": 0}, "on_each_pair's_order": {"agree": 3, "disagree": 0, "too_close_to_tell": 3}, "mean_difference": 0.0125, "mean_absolute_difference_as_percent_of_the_mean_size": 6.0, "mean_absolute_difference_in_changes_between_members_as_percent_of_their_mean_size": 70.8}, "CCSD(T) on a cluster against r²SCAN+rVV10": {"on_each_member's_sign": {"agree": 3, "disagree": 0}, "on_each_pair's_order": {"agree": 1, "disagree": 0, "too_close_to_tell": 2}, "mean_difference": 0.113, "mean_absolute_difference_as_percent_of_the_mean_size": 40.5, "mean_absolute_difference_in_changes_between_members_as_percent_of_their_mean_size": 16.7}, "ωB97M-V on a cluster against r²SCAN+rVV10": {"on_each_member's_sign": {"agree": 3, "disagree": 0}, "on_each_pair's_order": {"agree": 1, "disagree": 0, "too_close_to_tell": 2}, "mean_difference": 0.11, "mean_absolute_difference_as_percent_of_the_mean_size": 39.3, "mean_absolute_difference_in_changes_between_members_as_percent_of_their_mean_size": 33.3}}}, {"quantity": "the largest rise on the whole way from the reactants to the products, any desorption included, in eV", "methods_and_checks": [{"for": ["Br", "Cl", "H"], "about": "Plane-wave PAW DFT on slabs in the DFT code, with no zero-point terms. A learned potential proposed the structures, r²SCAN+rVV10 converged them, and any other method is a single point on those. This sort of step missed our check against measurements. Against 3 measured activation energies of hydrides' and HCl's sticking on Si(001) and Ge(001), with zero-point terms added and the lowest of our mechanisms for each, r²SCAN+rVV10 was off by 0.33 eV on average (98% of their mean size), and too low in each. On the same structures the error was 0.26 eV (77%) in HSE06-D3(BJ), 0.21 eV (62%) in rev-vdW-DF2, 0.19 eV (57%) in RPBE. An apparent activation energy of sticking is only a rough measure of the saddle's energy from the gas. RPBE has no dispersion term, so can put a state that dispersion binds, as it does a large adsorbed molecule, far too high. The methods' agreement is therefore also counted without it. A value “on a cluster” is a hybrid's on the slab, corrected to the named method on a cluster that is cut from it, and so isn't independent of that hybrid's."}, {"for": ["none"], "about": "Plane-wave PAW DFT on slabs in the DFT code, with no zero-point terms. A learned potential proposed the structures, r²SCAN+rVV10 converged them, and any other method is a single point on those. This sort of step missed our check against measurements. Against 3 measured activation energies of hydrides' and HCl's sticking on Si(001) and Ge(001), with zero-point terms added and the lowest of our mechanisms for each, r²SCAN+rVV10 was off by 0.33 eV on average (98% of their mean size), and too low in each. On the same structures the error was 0.26 eV (77%) in HSE06-D3(BJ), 0.21 eV (62%) in rev-vdW-DF2, 0.19 eV (57%) in RPBE. An apparent activation energy of sticking is only a rough measure of the saddle's energy from the gas. RPBE has no dispersion term, so can put a state that dispersion binds, as it does a large adsorbed molecule, far too high. The methods' agreement is therefore also counted without it."}], "members": [{"member": "Br", "r²SCAN+rVV10": 0.25, "CCSD(T) on a cluster": 0.37, "HSE06-D3(BJ)": 0.25, "rev-vdW-DF2": 0.27, "RPBE": 0.24, "ωB97M-V on a cluster": 0.37}, {"member": "Cl", "r²SCAN+rVV10": 0.28, "CCSD(T) on a cluster": 0.39, "HSE06-D3(BJ)": 0.27, "rev-vdW-DF2": 0.3, "RPBE": 0.28, "ωB97M-V on a cluster": 0.39}, {"member": "H", "r²SCAN+rVV10": 0.31, "CCSD(T) on a cluster": 0.42, "HSE06-D3(BJ)": 0.3, "rev-vdW-DF2": 0.35, "RPBE": 0.38, "ωB97M-V on a cluster": 0.41}, {"member": "none", "r²SCAN+rVV10": 0.32, "HSE06-D3(BJ)": 0.33, "rev-vdW-DF2": 0.34, "RPBE": 0.34}], "agreement": {"margin": 0.03, "all methods but CCSD(T) on a cluster and RPBE and ωB97M-V on a cluster": {"on_each_member's_sign": {"agree": 4, "disagree": 0}, "on_each_pair's_order": {"agree": 3, "disagree": 0, "too_close_to_tell": 3}}, "all methods": {"on_each_member's_sign": {"agree": 4, "disagree": 0}, "on_each_pair's_order": {"agree": 3, "disagree": 0, "too_close_to_tell": 3}}, "HSE06-D3(BJ) against r²SCAN+rVV10": {"on_each_member's_sign": {"agree": 4, "disagree": 0}, "on_each_pair's_order": {"agree": 3, "disagree": 0, "too_close_to_tell": 3}, "mean_difference": -0.0025, "mean_absolute_difference_as_percent_of_the_mean_size": 2.6, "mean_absolute_difference_in_changes_between_members_as_percent_of_their_mean_size": 29.2}, "rev-vdW-DF2 against r²SCAN+rVV10": {"on_each_member's_sign": {"agree": 4, "disagree": 0}, "on_each_pair's_order": {"agree": 3, "disagree": 0, "too_close_to_tell": 3}, "mean_difference": 0.025, "mean_absolute_difference_as_percent_of_the_mean_size": 8.6, "mean_absolute_difference_in_changes_between_members_as_percent_of_their_mean_size": 25.0}, "RPBE against r²SCAN+rVV10": {"on_each_member's_sign": {"agree": 4, "disagree": 0}, "on_each_pair's_order": {"agree": 3, "disagree": 0, "too_close_to_tell": 3}, "mean_difference": 0.02, "mean_absolute_difference_as_percent_of_the_mean_size": 8.6, "mean_absolute_difference_in_changes_between_members_as_percent_of_their_mean_size": 108.3}, "CCSD(T) on a cluster against r²SCAN+rVV10": {"on_each_member's_sign": {"agree": 3, "disagree": 0}, "on_each_pair's_order": {"agree": 1, "disagree": 0, "too_close_to_tell": 2}, "mean_difference": 0.113, "mean_absolute_difference_as_percent_of_the_mean_size": 40.5, "mean_absolute_difference_in_changes_between_members_as_percent_of_their_mean_size": 16.7}, "ωB97M-V on a cluster against r²SCAN+rVV10": {"on_each_member's_sign": {"agree": 3, "disagree": 0}, "on_each_pair's_order": {"agree": 1, "disagree": 0, "too_close_to_tell": 2}, "mean_difference": 0.11, "mean_absolute_difference_as_percent_of_the_mean_size": 39.3, "mean_absolute_difference_in_changes_between_members_as_percent_of_their_mean_size": 33.3}}}, {"quantity": "the saddle's energy from the gas, in eV", "methods_and_checks": [{"for": ["Br", "Cl", "H"], "about": "Plane-wave PAW DFT on slabs in the DFT code, with no zero-point terms. A learned potential proposed the structures, r²SCAN+rVV10 converged them, and any other method is a single point on those. This sort of step missed our check against measurements. Against 3 measured activation energies of hydrides' and HCl's sticking on Si(001) and Ge(001), with zero-point terms added and the lowest of our mechanisms for each, r²SCAN+rVV10 was off by 0.33 eV on average (98% of their mean size), and too low in each. On the same structures the error was 0.26 eV (77%) in HSE06-D3(BJ), 0.21 eV (62%) in rev-vdW-DF2, 0.19 eV (57%) in RPBE. An apparent activation energy of sticking is only a rough measure of the saddle's energy from the gas. RPBE has no dispersion term, so can put a state that dispersion binds, as it does a large adsorbed molecule, far too high. The methods' agreement is therefore also counted without it. A value “on a cluster” is a hybrid's on the slab, corrected to the named method on a cluster that is cut from it, and so isn't independent of that hybrid's."}, {"for": ["none"], "about": "Plane-wave PAW DFT on slabs in the DFT code, with no zero-point terms. A learned potential proposed the structures, r²SCAN+rVV10 converged them, and any other method is a single point on those. This sort of step missed our check against measurements. Against 3 measured activation energies of hydrides' and HCl's sticking on Si(001) and Ge(001), with zero-point terms added and the lowest of our mechanisms for each, r²SCAN+rVV10 was off by 0.33 eV on average (98% of their mean size), and too low in each. On the same structures the error was 0.26 eV (77%) in HSE06-D3(BJ), 0.21 eV (62%) in rev-vdW-DF2, 0.19 eV (57%) in RPBE. An apparent activation energy of sticking is only a rough measure of the saddle's energy from the gas. RPBE has no dispersion term, so can put a state that dispersion binds, as it does a large adsorbed molecule, far too high. The methods' agreement is therefore also counted without it."}], "members": [{"member": "Br", "r²SCAN+rVV10": -0.35, "CCSD(T) on a cluster": -0.21, "HSE06-D3(BJ)": -0.49, "rev-vdW-DF2": -0.3, "RPBE": 0.25, "ωB97M-V on a cluster": -0.31}, {"member": "Cl", "r²SCAN+rVV10": -0.32, "CCSD(T) on a cluster": -0.17, "HSE06-D3(BJ)": -0.45, "rev-vdW-DF2": -0.28, "RPBE": 0.2, "ωB97M-V on a cluster": -0.27}, {"member": "H", "r²SCAN+rVV10": -0.02, "CCSD(T) on a cluster": 0.15, "HSE06-D3(BJ)": -0.14, "rev-vdW-DF2": 0.03, "RPBE": 0.38, "ωB97M-V on a cluster": 0.03}, {"member": "none", "r²SCAN+rVV10": -0.13, "HSE06-D3(BJ)": -0.21, "rev-vdW-DF2": -0.06, "RPBE": 0.3}], "agreement": {"margin": 0.03, "all methods but CCSD(T) on a cluster and RPBE and ωB97M-V on a cluster": {"on_each_member's_sign": {"agree": 3, "disagree": 0, "too_close_to_tell": 1}, "on_each_pair's_order": {"agree": 5, "disagree": 0, "too_close_to_tell": 1}}, "all methods": {"on_each_member's_sign": {"agree": 0, "disagree": 4}, "on_each_pair's_order": {"agree": 5, "disagree": 1}}, "HSE06-D3(BJ) against r²SCAN+rVV10": {"on_each_member's_sign": {"agree": 3, "disagree": 0, "too_close_to_tell": 1}, "on_each_pair's_order": {"agree": 5, "disagree": 0, "too_close_to_tell": 1}, "mean_difference": -0.118, "mean_absolute_difference_as_percent_of_the_mean_size": 57.3, "mean_absolute_difference_in_changes_between_members_as_percent_of_their_mean_size": 16.1}, "rev-vdW-DF2 against r²SCAN+rVV10": {"on_each_member's_sign": {"agree": 3, "disagree": 0, "too_close_to_tell": 1}, "on_each_pair's_order": {"agree": 5, "disagree": 0, "too_close_to_tell": 1}, "mean_difference": 0.0525, "mean_absolute_difference_as_percent_of_the_mean_size": 25.6, "mean_absolute_difference_in_changes_between_members_as_percent_of_their_mean_size": 7.6}, "RPBE against r²SCAN+rVV10": {"on_each_member's_sign": {"agree": 0, "disagree": 3, "too_close_to_tell": 1}, "on_each_pair's_order": {"agree": 5, "disagree": 0, "too_close_to_tell": 1}, "mean_difference": 0.487, "mean_absolute_difference_as_percent_of_the_mean_size": 237.8, "mean_absolute_difference_in_changes_between_members_as_percent_of_their_mean_size": 58.5}, "CCSD(T) on a cluster against r²SCAN+rVV10": {"on_each_member's_sign": {"agree": 2, "disagree": 0, "too_close_to_tell": 1}, "on_each_pair's_order": {"agree": 2, "disagree": 0, "too_close_to_tell": 1}, "mean_difference": 0.153, "mean_absolute_difference_as_percent_of_the_mean_size": 66.7, "mean_absolute_difference_in_changes_between_members_as_percent_of_their_mean_size": 9.1}, "ωB97M-V on a cluster against r²SCAN+rVV10": {"on_each_member's_sign": {"agree": 2, "disagree": 0, "too_close_to_tell": 1}, "on_each_pair's_order": {"agree": 2, "disagree": 0, "too_close_to_tell": 1}, "mean_difference": 0.0467, "mean_absolute_difference_as_percent_of_the_mean_size": 20.3, "mean_absolute_difference_in_changes_between_members_as_percent_of_their_mean_size": 3.0}}}, {"quantity": "the adsorption energy, in eV", "methods_and_checks": [{"for": ["Br", "Cl", "H"], "about": "Plane-wave PAW DFT on slabs in the DFT code, with no zero-point terms. A learned potential proposed the structures, r²SCAN+rVV10 converged them, and any other method is a single point on those. This sort of step missed our check against measurements. Against 3 measured activation energies of hydrides' and HCl's sticking on Si(001) and Ge(001), with zero-point terms added and the lowest of our mechanisms for each, r²SCAN+rVV10 was off by 0.33 eV on average (98% of their mean size), and too low in each. On the same structures the error was 0.26 eV (77%) in HSE06-D3(BJ), 0.21 eV (62%) in rev-vdW-DF2, 0.19 eV (57%) in RPBE. An apparent activation energy of sticking is only a rough measure of the saddle's energy from the gas. RPBE has no dispersion term, so can put a state that dispersion binds, as it does a large adsorbed molecule, far too high. The methods' agreement is therefore also counted without it. A value “on a cluster” is a hybrid's on the slab, corrected to the named method on a cluster that is cut from it, and so isn't independent of that hybrid's."}, {"for": ["none"], "about": "Plane-wave PAW DFT on slabs in the DFT code, with no zero-point terms. A learned potential proposed the structures, r²SCAN+rVV10 converged them, and any other method is a single point on those. This sort of step missed our check against measurements. Against 3 measured activation energies of hydrides' and HCl's sticking on Si(001) and Ge(001), with zero-point terms added and the lowest of our mechanisms for each, r²SCAN+rVV10 was off by 0.33 eV on average (98% of their mean size), and too low in each. On the same structures the error was 0.26 eV (77%) in HSE06-D3(BJ), 0.21 eV (62%) in rev-vdW-DF2, 0.19 eV (57%) in RPBE. An apparent activation energy of sticking is only a rough measure of the saddle's energy from the gas. RPBE has no dispersion term, so can put a state that dispersion binds, as it does a large adsorbed molecule, far too high. The methods' agreement is therefore also counted without it."}], "members": [{"member": "Br", "r²SCAN+rVV10": -0.61, "CCSD(T) on a cluster": -0.58, "HSE06-D3(BJ)": -0.75, "rev-vdW-DF2": -0.57, "RPBE": 0.02, "ωB97M-V on a cluster": -0.68}, {"member": "Cl", "r²SCAN+rVV10": -0.6, "CCSD(T) on a cluster": -0.56, "HSE06-D3(BJ)": -0.73, "rev-vdW-DF2": -0.58, "RPBE": -0.08, "ωB97M-V on a cluster": -0.67}, {"member": "H", "r²SCAN+rVV10": -0.33, "CCSD(T) on a cluster": -0.27, "HSE06-D3(BJ)": -0.43, "rev-vdW-DF2": -0.32, "RPBE": 0.03, "ωB97M-V on a cluster": -0.38}, {"member": "none", "r²SCAN+rVV10": -0.45, "HSE06-D3(BJ)": -0.54, "rev-vdW-DF2": -0.4, "RPBE": -0.04}], "agreement": {"margin": 0.03, "all methods but CCSD(T) on a cluster and RPBE and ωB97M-V on a cluster": {"on_each_member's_sign": {"agree": 4, "disagree": 0}, "on_each_pair's_order": {"agree": 5, "disagree": 0, "too_close_to_tell": 1}}, "all methods": {"on_each_member's_sign": {"agree": 2, "disagree": 0, "too_close_to_tell": 2}, "on_each_pair's_order": {"agree": 3, "disagree": 1, "too_close_to_tell": 2}}, "HSE06-D3(BJ) against r²SCAN+rVV10": {"on_each_member's_sign": {"agree": 4, "disagree": 0}, "on_each_pair's_order": {"agree": 5, "disagree": 0, "too_close_to_tell": 1}, "mean_difference": -0.115, "mean_absolute_difference_as_percent_of_the_mean_size": 23.1, "mean_absolute_difference_in_changes_between_members_as_percent_of_their_mean_size": 18.2}, "rev-vdW-DF2 against r²SCAN+rVV10": {"on_each_member's_sign": {"agree": 4, "disagree": 0}, "on_each_pair's_order": {"agree": 5, "disagree": 0, "too_close_to_tell": 1}, "mean_difference": 0.03, "mean_absolute_difference_as_percent_of_the_mean_size": 6.0, "mean_absolute_difference_in_changes_between_members_as_percent_of_their_mean_size": 14.1}, "RPBE against r²SCAN+rVV10": {"on_each_member's_sign": {"agree": 2, "disagree": 0, "too_close_to_tell": 2}, "on_each_pair's_order": {"agree": 3, "disagree": 1, "too_close_to_tell": 2}, "mean_difference": 0.48, "mean_absolute_difference_as_percent_of_the_mean_size": 96.5, "mean_absolute_difference_in_changes_between_members_as_percent_of_their_mean_size": 92.9}, "CCSD(T) on a cluster against r²SCAN+rVV10": {"on_each_member's_sign": {"agree": 3, "disagree": 0}, "on_each_pair's_order": {"agree": 2, "disagree": 0, "too_close_to_tell": 1}, "mean_difference": 0.0433, "mean_absolute_difference_as_percent_of_the_mean_size": 8.4, "mean_absolute_difference_in_changes_between_members_as_percent_of_their_mean_size": 10.7}, "ωB97M-V on a cluster against r²SCAN+rVV10": {"on_each_member's_sign": {"agree": 3, "disagree": 0}, "on_each_pair's_order": {"agree": 2, "disagree": 0, "too_close_to_tell": 1}, "mean_difference": -0.0633, "mean_absolute_difference_as_percent_of_the_mean_size": 12.3, "mean_absolute_difference_in_changes_between_members_as_percent_of_their_mean_size": 7.1}}}, {"quantity": "the reaction energy, in eV", "methods_and_checks": [{"for": ["Br", "Cl", "H"], "about": "Plane-wave PAW DFT on slabs in the DFT code, with no zero-point terms. A learned potential proposed the structures, r²SCAN+rVV10 converged them, and any other method is a single point on those. This sort of step missed our check against measurements. Against 3 measured activation energies of hydrides' and HCl's sticking on Si(001) and Ge(001), with zero-point terms added and the lowest of our mechanisms for each, r²SCAN+rVV10 was off by 0.33 eV on average (98% of their mean size), and too low in each. On the same structures the error was 0.26 eV (77%) in HSE06-D3(BJ), 0.21 eV (62%) in rev-vdW-DF2, 0.19 eV (57%) in RPBE. An apparent activation energy of sticking is only a rough measure of the saddle's energy from the gas. RPBE has no dispersion term, so can put a state that dispersion binds, as it does a large adsorbed molecule, far too high. The methods' agreement is therefore also counted without it. A value “on a cluster” is a hybrid's on the slab, corrected to the named method on a cluster that is cut from it, and so isn't independent of that hybrid's."}, {"for": ["none"], "about": "Plane-wave PAW DFT on slabs in the DFT code, with no zero-point terms. A learned potential proposed the structures, r²SCAN+rVV10 converged them, and any other method is a single point on those. This sort of step missed our check against measurements. Against 3 measured activation energies of hydrides' and HCl's sticking on Si(001) and Ge(001), with zero-point terms added and the lowest of our mechanisms for each, r²SCAN+rVV10 was off by 0.33 eV on average (98% of their mean size), and too low in each. On the same structures the error was 0.26 eV (77%) in HSE06-D3(BJ), 0.21 eV (62%) in rev-vdW-DF2, 0.19 eV (57%) in RPBE. An apparent activation energy of sticking is only a rough measure of the saddle's energy from the gas. RPBE has no dispersion term, so can put a state that dispersion binds, as it does a large adsorbed molecule, far too high. The methods' agreement is therefore also counted without it."}], "members": [{"member": "Br", "r²SCAN+rVV10": -2.49, "CCSD(T) on a cluster": -2.52, "HSE06-D3(BJ)": -2.59, "rev-vdW-DF2": -2.24, "RPBE": -1.63, "ωB97M-V on a cluster": -2.56}, {"member": "Cl", "r²SCAN+rVV10": -2.55, "CCSD(T) on a cluster": -2.57, "HSE06-D3(BJ)": -2.64, "rev-vdW-DF2": -2.32, "RPBE": -1.79, "ωB97M-V on a cluster": -2.61}, {"member": "H", "r²SCAN+rVV10": -2.51, "CCSD(T) on a cluster": -2.51, "HSE06-D3(BJ)": -2.59, "rev-vdW-DF2": -2.29, "RPBE": -1.92, "ωB97M-V on a cluster": -2.57}, {"member": "none", "r²SCAN+rVV10": -2.36, "HSE06-D3(BJ)": -2.41, "rev-vdW-DF2": -2.13, "RPBE": -1.77}], "agreement": {"margin": 0.03, "all methods but CCSD(T) on a cluster and RPBE and ωB97M-V on a cluster": {"on_each_member's_sign": {"agree": 4, "disagree": 0}, "on_each_pair's_order": {"agree": 4, "disagree": 0, "too_close_to_tell": 2}}, "all methods": {"on_each_member's_sign": {"agree": 4, "disagree": 0}, "on_each_pair's_order": {"agree": 2, "disagree": 2, "too_close_to_tell": 2}}, "HSE06-D3(BJ) against r²SCAN+rVV10": {"on_each_member's_sign": {"agree": 4, "disagree": 0}, "on_each_pair's_order": {"agree": 5, "disagree": 0, "too_close_to_tell": 1}, "mean_difference": -0.08, "mean_absolute_difference_as_percent_of_the_mean_size": 3.2, "mean_absolute_difference_in_changes_between_members_as_percent_of_their_mean_size": 27.1}, "rev-vdW-DF2 against r²SCAN+rVV10": {"on_each_member's_sign": {"agree": 4, "disagree": 0}, "on_each_pair's_order": {"agree": 4, "disagree": 0, "too_close_to_tell": 2}, "mean_difference": 0.232, "mean_absolute_difference_as_percent_of_the_mean_size": 9.4, "mean_absolute_difference_in_changes_between_members_as_percent_of_their_mean_size": 15.3}, "RPBE against r²SCAN+rVV10": {"on_each_member's_sign": {"agree": 4, "disagree": 0}, "on_each_pair's_order": {"agree": 2, "disagree": 2, "too_close_to_tell": 2}, "mean_difference": 0.7, "mean_absolute_difference_as_percent_of_the_mean_size": 28.3, "mean_absolute_difference_in_changes_between_members_as_percent_of_their_mean_size": 166.1}, "CCSD(T) on a cluster against r²SCAN+rVV10": {"on_each_member's_sign": {"agree": 3, "disagree": 0}, "on_each_pair's_order": {"agree": 2, "disagree": 0, "too_close_to_tell": 1}, "mean_difference": -0.0167, "mean_absolute_difference_as_percent_of_the_mean_size": 0.7, "mean_absolute_difference_in_changes_between_members_as_percent_of_their_mean_size": 50.0}, "ωB97M-V on a cluster against r²SCAN+rVV10": {"on_each_member's_sign": {"agree": 3, "disagree": 0}, "on_each_pair's_order": {"agree": 2, "disagree": 0, "too_close_to_tell": 1}, "mean_difference": -0.0633, "mean_absolute_difference_as_percent_of_the_mean_size": 2.5, "mean_absolute_difference_in_changes_between_members_as_percent_of_their_mean_size": 16.7}}}]}